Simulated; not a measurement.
{"property": "capture of carriers at a defect's level", "host": "bixbyite Y₂O₃", "formula": "Y2O3", "space_group": "Ia-3", "defect": "vanadium (V, which isn't a vacancy) on a site of Y", "symbol": "V_Y", "level": "(0/-1)", "lies_on": "site 1 of Y's 2 kinds (6 O at a mean 2.28 Å in the crystal)", "series": ["Capture at the levels of V_Y in bixbyite Y₂O₃", "Capture at the (0/-1) level of V_Y in bixbyite Y₂O₃, alone and with a neighbouring defect", "Capture at the (0/-1) level of defects on a site of Y in bixbyite Y₂O₃", "Capture at the (0/-1) level of V on a cation's site, in several hosts"], "method": "Every value is calculated by DFT, and not measured, in our plane-wave PAW DFT code. Each is under its method's name: the screened hybrid HSE06; DD-r²SCAN, which is r²SCAN with a share of 1/ε∞ = 0.267 of unscreened exact exchange; the middle-range hybrid HISS; or plain r²SCAN, whose gap is too narrow. The cell has 160 sites, on r²SCAN's lattice, with one mean-value k-point and smooth cutoffs centred on 510 eV (HSE06 and HISS) and 540 eV (DD-r²SCAN and r²SCAN). Each charge's start came from a search of many sites, shapes and spins in r²SCAN and HSE06. HSE06 relaxed those starts. To find two states that a downhill path joins, one charge's structure is then given the other charge and relaxed. Each method relaxed both states at those spins, and followed each along the line through the minima, with closed shells kept unpolarised. Lower electronic states were searched for at both minima's structures, and not at the other points. The points take a looser SCF tolerance than the default, which moved a test's energy by under 0.2 meV. Where the carrier leaves its orbital on the defect, the difference of the two curves is extended as a straight line. Levels have Kumagai and Oba's correction (Phys. Rev. B 89, 195205), and count from that method's own band edges. The ions beyond the cell are added, as a second vibration that a point charge displaces, to the relaxation energies, Huang–Rhys factors, light, barriers and cross-sections. Cross-sections follow Alkauskas, Yan and Van de Walle (Phys. Rev. B 90, 075202), on each method's anharmonic curves. All take HSE06's electron–phonon coupling with the bands within 26 meV of the edge, uncorrected for the cell's charge, and a point charge's Sommerfeld factor at HSE06's harmonic mean mass. That analysis is by our own code. There is no spin–orbit coupling, dispersion term, vibrational entropy or narrowing of the gap by vibrations.", "lab_check": {"result": "This kind missed most of the marks that were set before it was compared with measurements. Only its levels passed. The figures are HSE06's, mostly for Si, Ge and GaN, and no gate oxide or silicon nitride was checked.", "levels": "Passed in HSE06 and DD-r²SCAN, and missed in the other two. 55 of 57 were found, and missed by 0.13 eV on average (10% of the gap), and by up to 0.67. DD-r²SCAN's missed by 0.13, HISS's by 0.18 and r²SCAN's by 0.28. Differences within a host missed by 0.14 eV, which is 90% of their mean size, though those over 0.2 eV had the right sign in 93% of pairs. The only three in oxides (Ga₂O₃ and ZnO) were all about 0.4 eV too shallow (34 to 71% of their depth). HSE06's gaps of GaN and AlN are 8% too narrow, and the other hybrids' 5 to 16% too wide. Oxides' gaps may be further off.", "relaxation_energies": "Missed. 20 were too large by 0.17 eV on average (53% of the measured mean), as an offset and not a factor, and the other hybrids' were larger still. In GaN about 0.07 eV of that comes from how the measured ones are defined. Changes within a host were good to 28%, and those over 0.1 eV had the right sign in 96% of pairs. Ten phonon energies were 37% too low, largely as they leave out the ions beyond the cell.", "light": "Missed. All 16 energies were too low, by 0.45 eV on average (17%; DD-r²SCAN's missed by 12% and HISS's by 11%) and by up to 1.3 in ZnO, though changes over 0.2 eV within a host all had the right sign. Ten widths in GaN were within 11% on average, but their order was unreliable.", "cross_sections": "Missed badly. 30 of 44 got a value. The 16 that release under three times their relaxation energy were off by a median factor of 10, and by up to 10⁵. The other 14 were off by a median factor of about 6,000, and by up to 10¹⁰ or more, nearly all too low, as were all 7 at attractive centres.", "barriers": "Missed. The cross-sections' own had a value for only 11, which missed by 0.02 eV on average, or as much as their size. Of the 16 classical barriers on the curves, 8 were under 0.1 eV, and the rest were 0.12 to 2.3 eV. So a high barrier or a small cross-section here doesn't show that the real capture is slow."}, "known_error": "A random sample, of 69 levels of 25 defects, was repeated in HSE06 in a cell about twice as large, at one k-point. In gaps over 2 eV the levels moved by 0.3% of the gap on average, the relaxation energies by 1.5% of their mean and the barriers by 5% of theirs. In narrower gaps those were 1.3%, 7% and 27%, the last mostly in a few cases. Cross-sections typically moved under twofold, but at worst by over 10⁵ (in Ge). By the later, fuller set of those repeats, about one in nine distances between the minima, and one in seven Huang–Rhys factors, moved by 10% or more. Searching 26 crossings in all coordinates changed their barriers by about 20% of their mean, and lowered 5 by over 0.1 eV. In a small cell, VASP's HSE06 repeated 172 sums of the two relaxation energies to 0.3% of their mean in the wider gaps, and to 0.5% in the narrower. In one more it ended in another electronic state, and was 55% higher. A barrier that rests on an extended curve is rough. Searching 47 defects again, with three times the random moves, found a state that was over 0.1 eV lower at 5 of their 154 stable charges (3%), all in oxides.", "definitions": "Q is the mass-weighted distance along the straight line from the higher charge's minimum (x = 0) to the lower's (x = 1). A charge's relaxation energy is its energy at the other's structure above its own minimum. Its phonon energy is from the cell's curvature along Q about that minimum, and its Huang–Rhys factor counts the phonons in its relaxation. A barrier on the curves is the least classical energy at which the two states meet, with the carrier at its band's edge. Tunnelling or a crossing off the line can make a real activation energy far lower, and a repulsive centre's field adds to it. Marcus's is (released − λ)²/4λ, for the mean relaxation energy λ, where the two are within twofold. A capture is inverted if it releases more than the final charge's relaxation energy. Light's energies are vertical ones, between the level and that band's edge. They're given where they lie in the gap and both charges keep the carrier on the defect, and don't show that it glows. A width is at half height, for a Gaussian. It takes one vibration along the line for all those in the cell, and so is narrower than they would give wherever soft and stiff ones both take part. A cross-section is for direct capture by many phonons alone, into one final structure, and is the coefficient over √(3kT/m), with the density-of-states mass. It leaves out capture through excited or hydrogen-like states, other vibrations, Auger capture and light, so a real one can be far larger. The carrier is taken to be in its band, though many oxides trap holes by themselves. A host's atom between the sites, with an empty site beside it, has sometimes just swung aside by about 1 Å, with its bonds whole. A small v is a vacancy.", "notes_with_values_in_HSE06_unless_they_name_another_method": ["In this host HSE06 traps a hole with no defect, about 0.13 eV from its band's edge. So a defect binds one only by as much as its level is deeper than that."], "band_gap_eV": {"HSE06": 5.66, "DD-r²SCAN": 6.82, "HISS": 6.42, "r²SCAN": 4.67}, "level_above_valence_band_eV": {"HSE06": 4.08, "DD-r²SCAN": 4.64, "HISS": 4.53, "r²SCAN": 3.45}, "distance_between_the_minima_u½Å": {"HSE06": 1.8, "DD-r²SCAN": 1.83, "HISS": 1.86, "r²SCAN": 1.8}, "longest_move_of_an_atom_Å": {"HSE06": 0.18, "DD-r²SCAN": 0.16, "HISS": 0.17, "r²SCAN": 0.18}, "part_of_each_relaxation_energy_from_ions_beyond_the_cell_eV": 0.29, "states": [{"charge": 0, "net_spin_μB": 2, "structure_in_HSE06": "One V lies on a 6-fold site of Y, with 6 O at 2.10 to 2.14 Å.", "relaxation_energy_eV": {"HSE06": 1.3, "DD-r²SCAN": 1.38, "HISS": 1.43, "r²SCAN": 1.18}, "phonon_energy_meV": {"HSE06": 54, "DD-r²SCAN": 55, "HISS": 56, "r²SCAN": 52}, "Huang_Rhys_factor": {"HSE06": 23.0, "DD-r²SCAN": 24.0, "HISS": 24.0, "r²SCAN": 21.0}}, {"charge": -1, "net_spin_μB": 3, "structure_in_HSE06": "One V lies on a 6-fold site of Y, with 6 O at 2.27 Å.", "relaxation_energy_eV": {"HSE06": 1.26, "DD-r²SCAN": 1.34, "HISS": 1.39, "r²SCAN": 1.13}, "phonon_energy_meV": {"HSE06": 48, "DD-r²SCAN": 49, "HISS": 49, "r²SCAN": 46}, "Huang_Rhys_factor": {"HSE06": 24.0, "DD-r²SCAN": 25.0, "HISS": 26.0, "r²SCAN": 22.0}}], "electron_capture": {"reaction": "V_Y(0) + e⁻ → V_Y(-1)", "centre": "neutral", "energy_released_eV": {"HSE06": 1.58, "DD-r²SCAN": 2.17, "HISS": 1.89, "r²SCAN": 1.22}, "barrier_rests_on_an_extended_curve_in": "r²SCAN", "barrier_on_the_curves_eV": {"HSE06": 0.02, "HISS": 0.05, "r²SCAN": 0.0}, "Marcus's_barrier_eV": {"HSE06": 0.02, "DD-r²SCAN": 0.12, "HISS": 0.04, "r²SCAN": 0.0}, "emitted_light_eV": {"HSE06": 0.32, "DD-r²SCAN": 0.83, "HISS": 0.5, "r²SCAN": 0.09}, "its_width_at_0_K_eV": {"DD-r²SCAN": 0.65}, "absorbed_light_that_frees_the_carrier_eV": {"HSE06": 2.88, "DD-r²SCAN": 3.55, "HISS": 3.31, "r²SCAN": 2.4}, "direct_multiphonon_cross_section_at_300_K_cm²": {"HSE06": 2.2e-15, "DD-r²SCAN": 1.7e-16, "HISS": 1.2e-15, "r²SCAN": 3.8e-15}, "its_range_among_the_hybrids_in_decades": 1.1, "in_HSE06": {"coupling_eV_per_u½Å": 0.024, "coupling_taken_at": "V_Y(-1)", "Sommerfeld_factor_at_300_K": 1.0, "coefficient_at_300_K_cm³_per_s": 3.6e-08, "cross_section_cm²": {"150 K": 3e-15, "450 K": 1.9e-15}, "its_activation_energy_near_300_K_eV": -0.01}}, "hole_capture": {"reaction": "V_Y(-1) + h⁺ → V_Y(0)", "centre": "attractive", "energy_released_eV": {"HSE06": 4.08, "DD-r²SCAN": 4.64, "HISS": 4.53, "r²SCAN": 3.45}, "barrier_rests_on_an_extended_curve_in": "r²SCAN", "Marcus's_barrier_eV": {"HSE06": 1.53, "DD-r²SCAN": 1.98, "HISS": 1.74, "r²SCAN": 1.15}, "emitted_light_eV": {"HSE06": 2.78, "DD-r²SCAN": 3.27, "HISS": 3.11, "r²SCAN": 2.27}, "its_width_at_0_K_eV": {"HSE06": 0.62, "DD-r²SCAN": 0.64, "HISS": 0.66, "r²SCAN": 0.58}, "absorbed_light_that_frees_the_carrier_eV": {"HSE06": 5.34, "DD-r²SCAN": 5.98, "HISS": 5.92, "r²SCAN": 4.58}, "doubts_on_the_cross_section": "In HSE06 the capture releases over three times its relaxation energy, where one vibration gives far too little, and other routes usually take over. An attractive centre often captures much faster through its hydrogen-like states.", "direct_multiphonon_cross_section_at_300_K_cm²": {"HSE06": "under 1e-24", "DD-r²SCAN": "under 1e-24", "HISS": "under 1e-24", "r²SCAN": 4.2e-24}, "in_HSE06": {"coupling_eV_per_u½Å": 0.019, "coupling_taken_at": "V_Y(0)", "Sommerfeld_factor_at_300_K": 20.0}}, "agreement_between_methods": {"the_level_lies": {"in the gap's upper half": "HSE06, DD-r²SCAN, HISS and r²SCAN"}, "the_lower_barrier_on_the_curves_is": {"the electron's": "HSE06, DD-r²SCAN, HISS and r²SCAN"}, "the_electron's_capture_is": {"inverted": "HSE06, DD-r²SCAN, HISS and r²SCAN"}, "the_hole's_capture_is": {"inverted": "HSE06, DD-r²SCAN, HISS and r²SCAN"}, "range_of_λ_among_the_hybrids_as_percent_of_its_mean": 9}, "atoms_in_HSE06": {"orbital_that_takes_the_carrier": "By Löwdin's projections at x = 0.5 and one k-point, which can make like atoms differ, it has 89% on V1 (mostly d), and 0% on the half of the atoms that is furthest from the defect.", "bonds_and_near_distances_that_change_most_Å_from_0_to_-1": ["O1–V1 2.104 → 2.269", "O2–V1 2.104 → 2.269", "O3–V1 2.119 → 2.269", "O4–V1 2.120 → 2.269", "O5–V1 2.141 → 2.269", "O6–V1 2.143 → 2.270"], "columns": "atom | place at x = 0, in Å from the defect's middle | move to x = 1, in Å | moments at x = 0 and 1, in μB | Bader charges likewise", "nearest_atoms": ["V1 | 0.00 0.00 0.00 | 0.00 0.00 0.00 | 1.84 2.69 | 2.00 1.52", "O1 | -0.91 1.38 1.31 | -0.12 0.10 0.07 | 0.01 0.03 | -1.45 -1.48", "O2 | 0.91 -1.38 -1.31 | 0.12 -0.10 -0.07 | 0.01 0.03 | -1.45 -1.48", "O3 | 1.38 1.32 -0.92 | 0.10 0.06 -0.12 | 0.02 0.03 | -1.45 -1.48", "O4 | -1.38 -1.32 0.92 | -0.10 -0.06 0.12 | 0.02 0.03 | -1.45 -1.48", "O5 | 1.33 -0.93 1.40 | 0.05 -0.10 0.08 | 0.02 0.03 | -1.45 -1.48", "O6 | -1.33 0.93 -1.40 | -0.05 0.10 -0.08 | 0.02 0.03 | -1.45 -1.48"]}, "curves_in_HSE06": {"columns": "x | Q in u½Å | the cell's energy in eV above its own minimum, of V_Y(0) | of V_Y(-1). Brackets mark a point that the curve leaves out, as one charge's electrons are changing their state there or before it, and a dash one that wasn't obtained.", "points": ["-1.40 | -2.51 | 2.618 | –", "-1.05 | -1.89 | 1.418 | –", "-0.71 | -1.27 | 0.616 | (2.422)", "-0.36 | -0.65 | 0.153 | 1.824", "0.00 | 0.00 | 0.000 | 0.970", "0.25 | 0.45 | 0.068 | 0.536", "0.50 | 0.90 | 0.266 | 0.234", "0.75 | 1.35 | 0.582 | 0.057", "1.00 | 1.80 | 1.005 | 0.000", "1.39 | 2.50 | 1.857 | 0.131", "1.84 | 3.31 | 3.089 | 0.585", "2.31 | 4.16 | 4.646 | 1.382", "2.84 | 5.11 | 6.577 | 2.578"]}, "host_crystal": {"primitive_cell_Å": ["5.3045 5.3045 5.3045", "5.3045 -5.3045 -5.3045", "-5.3045 5.3045 -5.3045"], "supercell_matrix": [[-1, 1, 0], [0, -1, 1], [1, 2, 1]], "nearest_image_Å": 15, "means_over_directions_in_r²SCAN": {"optical_permittivity": 3.75, "static_permittivity": 12.8, "mean_longitudinal_optical_phonon_meV": 74}, "masses_of_one_band_and_valley_in_HSE06": {"electron": {"density_of_states": 0.52, "harmonic_mean": 0.52}, "hole": {"density_of_states": 2.9, "harmonic_mean": 2.5}}}, "run_times": ["HSE06 relaxation and search for lower electronic states in our DFT code, 3 runs (160 atoms): 32 to 92 s each on one H100.", "HSE06 in our DFT code: both charges' relaxations, the points of both curves, and the searches for lower electronic states (160 atoms): 444 s on one H100.", "HSE06 relaxation of the perfect supercell, and band edges in the primitive cell, in our DFT code (160 atoms): 20 s on one H200.", "HSE06 electron–phonon couplings with the band edges in our DFT code (160 atoms): 400 s on one H100.", "DD-r²SCAN in our DFT code: both charges' relaxations, the points of both curves, and the searches for lower electronic states (160 atoms): 415 s on one H100.", "DD-r²SCAN relaxation of the perfect supercell, and band edges in the primitive cell, in our DFT code (160 atoms): 20 s on one H200.", "HISS in our DFT code: both charges' relaxations, the points of both curves, and the searches for lower electronic states (160 atoms): 424 s on one H100.", "HISS relaxation of the perfect supercell, and band edges in the primitive cell, in our DFT code (160 atoms): 37 s on one H200.", "r²SCAN in our DFT code: both charges' relaxations, the points of both curves, and the searches for lower electronic states (160 atoms): 2,198 s on 32 vCPUs (AMD EPYC 9755).", "r²SCAN relaxation of the perfect supercell, and band edges in the primitive cell, in our DFT code (160 atoms): 18 s on 32 vCPUs (AMD EPYC)."]}